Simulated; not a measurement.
{"formula": "MnFe6Ge", "space_group": "P-6m2", "property": "magnetocrystalline anisotropy and orbital moments", "method": {"name": "r²SCAN with spin–orbit coupling, in the projected form, by second variation, summed by tetrahedra, without the spins' canting", "program": "dft", "known_error": "On 20 ferromagnetic metals in our tests, given their measured structures and orders, it had the measured easy direction for 16 and the anisotropy constant within a factor of two for 10, but another order can reverse its sign. r²SCAN has no unique form for spins that can tilt. On 60 random magnets with small cells, in the DFT code but with smearing, older PAW data and coarser k-meshes, the spin–orbit part in its multicollinear form, which we trust less, differed from the projected form's by a median of 21%, and had the other sign for 6."}, "notes": ["In the calculated order, spins are parallel out to 2.54 Å, and opposed in all of the Fe1–Mn pairs at 2.58 Å and in all of the Fe2–Mn pairs at 2.62 Å. An element's sites are numbered as they come in the structure. The real crystal's pattern can be another.", "The anisotropy is for 0 K, and includes the dipolar energy. We haven't tested the orbital moments against measurements.", "The remaining notes are on the crystal's structure and ground state.", "r²SCAN puts the magnetic metals Cr, Fe and Co too low in energy beside many of their compounds, so one that has been made can seem unstable, most of all where that element is among its competing phases.", "r²SCAN can give a metal moments that are too large, or that the real one lacks, and can choose the wrong order."], "values": {"anisotropy_constant_MJ_per_m3": -0.47, "anisotropy_energy_meV_per_magnetic_atom": -0.04, "easy_plane_at_right_angles_to": "c", "direction_is_clear_of_the_k_point_error": true, "field_that_turns_it_out_of_the_plane_T": 0.94, "spin_magnetisation_T": 1.24, "orbital_moments_μB": {"spins along c": {"Mn": 0.01, "Fe1": 0.051, "Fe2": 0.053}, "spins along a": {"Mn": 0.011, "Fe1": 0.054, "Fe2": 0.049}}}, "structure": {"cell": {"a": 5.163, "c": 4.209}, "sites": [["Mn", "1a", 0, 0, 0], ["Fe", "3j", 0.507, 0.493, 0], ["Fe", "3k", 0.8251, 0.1749, 0.5], ["Ge", "1d", "1/3", "2/3", 0.5]], "relaxed_in": "r²SCAN", "starting_structure": "a calculated one from the Alexandria database"}, "ground_state": {"method": "r²SCAN", "program": "dft", "energy_above_hull_meV_per_atom": 127, "magnetic_order": "ferrimagnetic"}, "notes_on_the_results": {"notes": ["Spin–orbit coupling is added to the collinear state by second variation. In r²SCAN the spin moments within atomic spheres are Mn −3.91, Fe1 2.52, Fe2 2.51, Ge −0.16 μB. The magnetic atoms are taken to be those of Mn, Fe1 and Fe2.", "The spins lie in the plane at right angles to c. Along c they cost 0.040 meV per magnetic atom more, so K = −0.47 MJ/m³, to within about 0.05 from the k-points and how they are summed.", "In meV per magnetic atom, the energy along a less that along c is made of −0.046 from spin–orbit coupling in second variation with smearing, −0.006 from removing the smearing and +0.012 from the dipolar fields between the atoms (without a sample's shape). Half the change in each element's spin–orbit energy is Mn −0.002, Fe −0.038, Ge −0.005. That splits what two elements cause together equally between them, and would add up to the first part if second order were exact.", "Orbital moments are means over a site's atoms, projected on orthogonalised (Löwdin) atomic orbitals, in second variation, and positive where parallel to the atom's spin.", "As a magnet it has no easy axis, and so no magnetic hardness.", "The dipolar part is summed over the spin density of the run without spin–orbit coupling. It leaves out each atom's field on itself, taking an atom to be all the points that lie nearest to it. With touching spheres as the atoms, it would be +0.011 meV per magnetic atom, in place of +0.012.", "In its projected form, r²SCAN sees the spin density only along the direction that is being tested, so a tilt of the spins away from that direction has no exchange field. Symmetry lets the spins cant when they lie along some of these directions. The projected form leaves out the energy of that canting, which can exceed the whole anisotropy, and reverse its sign.", "The finest k-mesh has 3,528 points. The directions' energies are summed on it by tetrahedra, which have no smearing but converge more slowly with the k-mesh. The density, the spin and orbital moments and the elements' shares have a Gaussian smearing of 0.1 eV. The PAW data and the cutoff, of 561 eV, are the defaults of the DFT code."]}, "run_times": {"this_property": ["r²SCAN single point (8 atoms, 441 k-points, spin-polarised): 26 s on 4 vCPUs (Intel Xeon).", "NumPy and SciPy, dipolar sum over the spin density: 5 s on 4 vCPUs (Intel Xeon).", "r²SCAN single point with force-theorem magnetic anisotropy, continued from the converged state (8 atoms, 441 k-points, 3,528-point k-mesh for the non-self-consistent bands, spin-polarised): 4.2 min on 4 vCPUs (Intel Xeon).", "Together these used 19 vCPU-minutes."]}}